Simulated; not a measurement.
{"film": "Ru", "face": "Ru(0001)", "precursor": "Ru(EtCp)2", "co_reactants": ["chd"], "abbreviations": {"EtCpH": "1-ethylcyclopentadiene, C7H10", "EtCp": "ethylcyclopentadienyl, C7H9", "chd": "1,3-cyclohexadiene, C6H8", "C6H6": "benzene, C6H6"}, "about": "A calculated cycle of thermal atomic layer deposition (ALD), in growth on one face of the film itself, so it says nothing of nucleation on another material. Its values are calculated, and use a measurement only where they say so. The precursor and the process may never have been tried, and volatility wasn't calculated. * marks an adsorbed species, (g) a gas and (s) a solid. Formulas show which atoms are joined, and no multiple bonds.", "caveat": "In rev-vdW-DF2's tests of this slab with Cl, CO and an adatom, a finer k-mesh than the energies' moved an energy of adsorption by up to 0.01 eV (0.5%), a wider cell (where the site was the same) by 0.01 eV (0.6%), and more held layers by 0.07 eV (3.3%), where the percentages are of those energies' mean size.", "series": ["Thermal ALD on Ru(0001) with chd, in which the metal's precursor changes", "Thermal ALD on Ru(0001) from Ru(EtCp)2, in which the co-reactant changes", "Thermal ALD from Ru(EtCp)2 and chd, in which the film or its face changes"], "conditions": "Ru(EtCp)2 at 10 Pa for 2 s, then chd at 100 Pa for 10 s, each followed by 5 s in vacuum.", "method": {"slab": "The slab was cut from the crystal at rev-vdW-DF2's lattice (a = 2.711, c = 4.276 Å), and is 6.4 Å thick, with its lowest 50% of atoms held.", "dft": "Plane-wave PAW DFT in our DFT code. Each adsorbed fragment and each step was calculated alone on a slab about 11 to 14 Å wide. Learned potentials proposed poses and paths, and rev-vdW-DF2 gave the structures and the adsorbates' harmonic vibrations. r²SCAN+rVV10, optB88-vdW and RPBE are single points on those. optB88-vdW is close kin to rev-vdW-DF2, so their agreement shows little. RPBE has no dispersion, and can leave a molecule unbound on those structures, which acts as a false barrier to its landing, so its kinetics means little for bulky precursors.", "network": "The steps were listed by rule: the loss of each ligand, the scissions of small fragments, chosen transfers of H and of ligands, and the ways to volatile products. A step outside that list may be faster. A metal complex or silane that any of our cycles doses is taken only in the pose in which it lands, even where a step makes it on the face. Some have a form that is lower by 0.2 to about 2 eV, so such a step can be far too slow. A larger ligand breaks down only by the one or two routes that a rough search with the learned potential PET-MAD found easiest, and takes H in one order. That choice matters: for one Ru precursor, adding other cycles' carbon fragments cut the growth 7 to 600 times, and the precursor's own deposition thousands of times.", "rates": "Harmonic transition-state theory, on the adsorbates' own modes less a saddle's lowest, with those under 50 cm⁻¹ raised to that, and ideal gases with their full entropy. There's no tunnelling, and equivalent paths count once. Diffusion and a molecule's landing in its adsorbed state are assumed to have no barrier. An atom joins or leaves a solid, with no barrier, as a bare adatom. On a flat face a lone one usually lies well above the solid, so the last ligand may leave more easily at a real step or island. A metal atom can also do so with one of the face's O, as at a kink, and in a further run with one halogen. Either can give etching, which may or may not be real. Where DFT's layers of a compound film's own elements, or of Al or Zn, gather into islands, atoms also pass straight between those and the solids, which can speed etching as well as growth, though a step's values are a lone adatom's. Other atoms first have to leave theirs.", "simulation": "Our own mean-field rate equations, with 15 sites a nm² and nothing fitted to measurements, ran from the clean face for up to 100 cycles. Residues can go on building up for thousands, so even a growth that isn't marked as still changing may later fall, or stop. By-products never return, one with a metal, Si or B but no C or H leaves no faster than its vapour pressure in that functional allows (where it isn't also a reactant, and the calculated solids and 100 Pa of O2 can make it up; RPBE's is often many powers of ten above the others', and can give false etching), and the face keeps its structure. In a cycle, residues stay on top and block the face, and a solid that their chemical potentials favour is only noted. The precursor was also run by itself, on the steps that all its cycles on this face share, and once more with its metal's carbides, nitrides, oxides and phosphides free to grow and one atomic layer of the film within reach. Any carbon of its own can also become graphite, with no barrier, in a third such run, and in no other. In those three its own O, and its N except on a nitride, are crowded as its other fragments are. No other solid has a surface of its own, so the model can miss the growth of an oxide that ends a real window. The cycles ended sooner only where they repeated exactly, or were very slow to integrate. Any others are marked as still changing if their deposit varied by over 5% plus 0.005 atoms a nm² in the last 30, unless they swing. A swing's mean can depend on the time steps. Bare foreign adatoms that are under 1e-20 a site name no solid, unless the face also holds islands of them, or bare carbon chains.", "crowding": "A fragment's binding weakens as in DFT's layers of it, or of one with the same two or more atoms other than H, and steeply beyond the densest, which a small cell can make too sharp for a large ligand. Any other, and NH3, is raised by the layer's spreading pressure times its van der Waals footprint, and if it's volatile by at most its binding. Any attraction in DFT's layers is left out, unless single atoms gather into islands. A gas with a calculated vapour pressure counts as volatile above 1e-4 Pa, a sharp switch that can itself start or stop the growth. Only this cycle's own layers lend their curves, so another cycle on this face may crowd the same fragment differently. A molecule that may lie on top of the layer takes almost no room, so one that evaporates slowly can pile up past a layer. A metal complex's saddle is raised as its reactants are, and any other by the mean of its two sides. There are no hydrogen bonds between unlike species, so NH3 and H2O are hindered too much. In 5678 of our rev-vdW-DF2 calculations of a fragment or a saddle in a layer of another, made after this rule was chosen, the mean rise was 0.52 eV, and 0.80 eV by this rule, whose mean error was 0.50 eV (77% of the rises' mean size). 40% of those layers were of O, CO, Cl or F, and 75% on pure metals. A full layer can jam, since a step's products need their whole size in it, which can give a false lack of growth. Growth can be very sensitive to those sizes: making one residue 7% smaller cut one cycle's a hundredfold, and giving fragments that differ only in H their own sizes, in place of one, moved some onsets by over 200 K, in several functionals alike. The model also assumes that H crowds only H, that bare metal atoms crowd only each other, that a co-reactant's own O, N, halogen, Si, B, Al or Zn species crowd only each other (but for O beside a halide or oxide precursor), and that all the rest crowd each other. In DFT's layers those groups do crowd each other. The assumption stands in for a real layer's defects and for reactions on top of it, so the groups' amounts can add up to more than a real face holds. One further run has a single group. Where a layer was calculated in two cells, and its lone fragment binds more strongly in the wider one than in the narrower, that gain is left out, as is any smaller repulsion."}, "checks_against_measurements": ["This model missed our pass mark against published processes (70% of each outcome right, and temperatures within 50 K, better than guessing their median and 75% in order). So did an earlier version, whose cases guided its changes. It ran at its own doses, on flat faces, and is fitted to no case, but wasn't built blind to any. Growth counted, self-limited or not, at any temperature that the paper tried, unless one foreign solid stayed favoured. The figures are rev-vdW-DF2's. Its new cases are too few for a pass. Of 6 processes that grew the metal, it grew it in 3, but all of those are just old cases with one more dose. In 6 that grew an oxide or a nitride, it grew no metal, but nothing else either. For 7 precursors, its temperatures of decomposition were a mean 219 K from the published ones (42% of the absolute temperature; +162 K with its sign), or 120 K (23%; +40 K) if their carbon can become graphite, against 85 K for guessing their median. Many of the published ones are only upper bounds, and one is disputed. On the old cases, which are no test of the changes, it grew the metal in 19 of the 24 that did (RPBE in 4, and rev-vdW-DF2 in 2 if every adsorbate crowds every other), and wrongly in 3 of the 11 that didn't. It was off by 78 K (16%; +58 K) in 18 lowest reported temperatures of growth, against 47 K for guessing, and by 267 K (50%; +255 K) in 8 of decomposition, or 126 K (24%; +37 K) with graphite, against 86 K. Temperatures outside 50 to 650 °C count as those ends, and without graphite 9 of the 15 precursors didn't decompose below 650 °C. Most of the processes that grew the metal burn the ligands of Ru, Rh or Ir, and none confirms the model's growth from a chloride, or of a silicide or an aluminide.", "Against the tabulated enthalpies of 26 whole reactions of 12 precursors (halides, carbonyls and RuO₄), for each molecule of precursor, the mean absolute error was 1.57 eV (47% of the mean size) in rev-vdW-DF2, 1.59 (47%) in r²SCAN+rVV10, 1.94 (57%) in optB88-vdW and 1.76 (52%) in RPBE. Every one was too far uphill in every method, so the methods' spread doesn't show this error. VASP repeated three of them in all but RPBE, and was a further 0.05 to 0.36 eV uphill (2% to 13% of the error). In rev-vdW-DF2, 93 differences between them of over 0.3 eV (5.1 on average) were 15% off, and 95% had the right sign. So rev-vdW-DF2 missed our pass mark (0.5 eV and 15%). For 3 that burn two precursors' ligands, the mean absolute error was 5.53 eV (8.9% of the mean size) in rev-vdW-DF2, 4.46 (7.1%) in r²SCAN+rVV10, 5.67 (9.1%) in optB88-vdW and 4.88 (7.8%) in RPBE. So rev-vdW-DF2 missed our pass mark (the same).", "Against 15 barriers of small molecules on Ru, Rh, Ir and NiAl, derived from measurements (three are those of functionals that match molecular beams, one of them RPBE), the mean absolute error was 0.41 eV (46% of the mean size) in rev-vdW-DF2, 0.50 (55%) in r²SCAN+rVV10, 0.35 (39%) in optB88-vdW and 0.16 (18%) in RPBE. On average rev-vdW-DF2 put the 7 from the gas 0.56 eV (77%) too low, the 5 splittings on the surface 0.29 eV (31%) too low and the 3 recombinations 0.28 eV (22%) too high. In rev-vdW-DF2, 29 differences between them of over 0.2 eV (0.87 on average) were 58% off, and 86% had the right sign. So rev-vdW-DF2 missed our pass mark (0.2 eV and 25%, with differences under 50% off and 85% right in sign). RPBE met it. Trends between faces are barely tested. No measured case had a halogen, a precursor or a large ligand, or was on Mo or a silicide.", "Against 9 binding energies of H, O and small molecules on Ru, Rh and Ir, derived from measurements, the mean absolute error was 0.33 eV (29% of the mean size) in rev-vdW-DF2, 0.49 (43%) in r²SCAN+rVV10, 0.33 (29%) in optB88-vdW and 0.29 (25%) in RPBE. In rev-vdW-DF2, all of them were too strong. RPBE's error is mostly that of NH₃ and two alkanes, which it binds too weakly or not at all. In rev-vdW-DF2, 7 differences between them of over 0.2 eV (0.61 on average) were 25% off, and 100% had the right sign. So rev-vdW-DF2 missed our pass mark (0.2 eV and 25%, with differences under 50% off and 85% right in sign). Trends between faces are barely tested. No measured case had a halogen, a precursor or a large ligand, or was on Mo or a compound."], "this_network": {"fragments": 63, "steps": {"with a saddle": 76, "with an estimated top": 1}, "layers": 7}, "how_steps_are_given": "Each functional's list is the reaction energy and the barrier (electronic, in eV), and log10 of the rate constant per second at 200, 300 and 400 °C. All are for the bare face, and count from reactants that lie apart, so crowding changes them. A rate is the constant times each reactant's coverage, and a landing's is for one site at its dose's pressure. The bonds and the prefactor are rev-vdW-DF2's, and the prefactor goes with the electronic barrier at 300 °C. The lists of fastest steps rank only scissions, chosen transfers and desorption, and not additions or most other reverse steps, which may be faster.", "cycle": {"simulation": "rev-vdW-DF2's at 400 °C", "outcome": "no growth of Ru, with solid C favoured", "route": "A closed route for one unit of film, which doesn't run at any useful rate. It's pieced together from the commonest steps in any of that simulation's cycles, with a preference for taking up a co-reactant and for ordinary by-products.", "net": {"reaction": "Ru(EtCp)2(g) + 4 chd(g) → Ru(s) + 19/3 C6H6(g) + 6 H2(g)", "electronic energy, and free energy at 200, 300 and 400 °C with each gas at 1 bar, in eV": {"rev-vdW-DF2": [-0.03, -5.51, -6.39, -7.29], "r²SCAN+rVV10": [0.6, -4.88, -5.76, -6.66], "optB88-vdW": [-0.36, -5.84, -6.72, -7.62], "RPBE": [-0.71, -6.19, -7.07, -7.97]}, "agreement": "The functionals agree on the sign at 300 °C, where they differ by up to 1.31 eV, or 20% of its mean size.", "by_other_methods": {"about": "Enthalpy at 298 K, partly from measurement. The gases and the solid's free atoms are in each method, in Gaussians, with rev-vdW-DF2's vibrations. The atoms condense by their elements' measured enthalpies of sublimation (CRC Handbook, 2000), and a compound forms from its elements in rev-vdW-DF2. It has no spin–orbit coupling, whose lowering of a heavy atom would put deposition further downhill. No rate or simulation uses it. Against the tabulated enthalpies of 12 reductions of gaseous halides and oxides by H₂, the mean absolute error was 0.46 eV (20% of the mean size) in ωB97M-V, 0.55 (23%) in ωB97M(2) and 0.35 (15%) in CCSD(T). So ωB97M-V missed our pass mark (0.5 eV and 15%). On the 26 reactions by which the slabs' methods were checked, the mean absolute error was 0.72 eV (21% of the mean size) in ωB97M-V, 0.85 (25%) in ωB97M(2) and 0.32 (9.4%) in CCSD(T). On the 3 that burn ligands, the mean absolute error was 1.68 eV (2.7% of the mean size) in ωB97M-V, 1.68 (2.7%) in ωB97M(2) and 0.32 (2.1%) in CCSD(T) (on the 1 that gave a value). No scored case had Rh or Ir.", "enthalpy_at_25_°C_eV": {"CCSD(T)": 0.18, "ωB97M-V": -0.26, "ωB97M(2)": 0.42}}}, "doses": [{"dose": "Ru(EtCp)2", "sum": "Ru(EtCp)2(g) → Ru(s) + 2 CCHCHC(C)CHC* + 6 H2(g)", "steps": [{"step": "Ru(EtCp)2(g) → Ru(EtCp)2*", "rev-vdW-DF2": [-1.45, 0.0, 3.7, 3.6, 3.6], "r²SCAN+rVV10": [-1.83, 0.0, 3.7, 3.6, 3.6], "optB88-vdW": [-1.45, 0.0, 3.7, 3.6, 3.6], "RPBE": [0.58, 0.58, -7.1, -5.9, -5.1]}, {"step": "Ru(EtCp)2* → Ru(cyclo[C(CHCH3)CHCHCHCH])(EtCp)* + H*", "rev-vdW-DF2": [-2.03, 0.39, 10.0, 10.5, 10.9], "r²SCAN+rVV10": [-2.22, 0.37, 10.3, 10.8, 11.1], "optB88-vdW": [-1.85, 0.52, 8.6, 9.4, 10.0], "RPBE": [-0.9, 0.7, 6.8, 7.9, 8.7], "bonds_at_the_saddle": "C–H 1.45 Å", "log10_prefactor": 14.0}, {"step": "Ru(cyclo[C(CHCH3)CHCHCHCH])(EtCp)* → Ru(EtCp)* + cyclo[C(CHCH3)CHCHCHCH]*", "rev-vdW-DF2": [-0.86, 0.1, 12.1, 12.3, 12.5], "r²SCAN+rVV10": [-0.89, 0.13, 11.8, 12.1, 12.3], "optB88-vdW": [-0.93, 0.07, 12.5, 12.7, 12.8], "RPBE": [-1.11, 0.18, 11.3, 11.6, 11.9], "bonds_at_the_saddle": "Ru–C 2.59 Å", "log10_prefactor": 13.2}, {"step": "Ru(EtCp)* → Ru(cyclo[C(CHCH3)CHCHCHCH])* + H*", "rev-vdW-DF2": [-0.16, 0.72, 6.3, 7.3, 8.1], "r²SCAN+rVV10": [-0.23, 0.71, 6.4, 7.4, 8.2], "optB88-vdW": [0.09, 0.83, 5.1, 6.3, 7.2], "RPBE": [0.87, 1.09, 2.3, 4.0, 5.3], "bonds_at_the_saddle": "C–H 1.62 Å", "log10_prefactor": 13.6}, {"step": "Ru(cyclo[C(CHCH3)CHCHCHCH])* → Ru* + cyclo[C(CHCH3)CHCHCHCH]*", "rev-vdW-DF2": [-0.47, 0.45, 7.8, 8.7, 9.4], "r²SCAN+rVV10": [-0.49, 0.44, 8.0, 8.9, 9.5], "optB88-vdW": [-0.51, 0.43, 8.1, 8.9, 9.6], "RPBE": [-0.56, 0.45, 7.9, 8.8, 9.4], "bonds_at_the_saddle": "Ru–C 2.54 Å", "log10_prefactor": 12.7}, {"step": "cyclo[C(CHCH3)CHCHCHCH]* → cyclo[C(CHCH2)CHCHCHCH]* + H*", "times": "2", "rev-vdW-DF2": [-0.41, 0.56, 8.0, 8.8, 9.4], "r²SCAN+rVV10": [-0.52, 0.54, 8.2, 9.0, 9.6], "optB88-vdW": [-0.26, 0.66, 6.9, 7.9, 8.7], "RPBE": [-0.18, 0.69, 6.5, 7.6, 8.4], "bonds_at_the_saddle": "C–H 1.38 Å", "log10_prefactor": 13.7}, {"step": "cyclo[C(CHCH2)CHCHCHCH]* → cyclo[C(CHCH)CHCHCHCH]* + H*", "times": "2", "rev-vdW-DF2": [-0.18, 0.42, 9.8, 10.3, 10.7], "r²SCAN+rVV10": [-0.22, 0.42, 9.8, 10.4, 10.8], "optB88-vdW": [-0.1, 0.49, 9.0, 9.7, 10.2], "RPBE": [-0.09, 0.5, 8.9, 9.6, 10.1], "bonds_at_the_saddle": "C–H 1.59 Å", "log10_prefactor": 14.0}, {"step": "cyclo[C(CHCH)CHCHCHCH]* → cyclo[C(CHC)CHCHCHCH]* + H*", "times": "2", "rev-vdW-DF2": [-0.24, 0.36, 10.5, 11.0, 11.4], "r²SCAN+rVV10": [-0.29, 0.35, 10.5, 11.0, 11.4], "optB88-vdW": [-0.18, 0.4, 10.0, 10.6, 11.0], "RPBE": [-0.21, 0.38, 10.2, 10.8, 11.2], "bonds_at_the_saddle": "C–H 1.61 Å", "log10_prefactor": 14.1}, {"step": "cyclo[C(CHC)CHCHCHCH]* → CHCHCHC(CH)CHC*", "times": "2", "rev-vdW-DF2": [0.29, 0.95, 3.1, 4.8, 6.0], "r²SCAN+rVV10": [0.22, 1.0, 2.5, 4.3, 5.5], "optB88-vdW": [0.44, 1.01, 2.5, 4.2, 5.5], "RPBE": [0.43, 1.0, 2.5, 4.3, 5.5], "bonds_at_the_saddle": "C–C 1.99 Å", "log10_prefactor": 13.1}, {"step": "CHCHCHC(CH)CHC* → CCHCHC(CH)CHC* + H*", "times": "2", "rev-vdW-DF2": [-0.34, 0.25, 11.5, 11.8, 12.1], "r²SCAN+rVV10": [-0.38, 0.25, 11.5, 11.8, 12.1], "optB88-vdW": [-0.31, 0.27, 11.2, 11.6, 11.9], "RPBE": [-0.33, 0.25, 11.4, 11.8, 12.0], "bonds_at_the_saddle": "C–H 1.60 Å", "log10_prefactor": 14.0}, {"step": "CCHCHC(CH)CHC* → CCHCHC(C)CHC* + H*", "times": "2", "rev-vdW-DF2": [-0.23, 0.34, 10.6, 11.2, 11.6], "r²SCAN+rVV10": [-0.27, 0.39, 10.1, 10.7, 11.2], "optB88-vdW": [-0.18, 0.29, 11.2, 11.6, 12.0], "RPBE": [-0.19, 0.18, 12.4, 12.6, 12.8], "bonds_at_the_saddle": "C–H 1.61 Å", "log10_prefactor": 14.2}, {"step": "2 H* → H2*, with no saddle by assumption", "times": "6", "note": "Many starts of H2* fell apart as they relaxed on the learned potential PET-MAD, so the simulation lets it split and rejoin with no saddle, beside any path that has one. DFT didn't test that.", "reaction_energy_eV": {"rev-vdW-DF2": 0.71, "r²SCAN+rVV10": 0.77, "optB88-vdW": 0.67, "RPBE": 0.66}}, {"step": "H2* → H2(g)", "times": "6", "rev-vdW-DF2": [0.52, 0.52, 9.1, 9.9, 10.5], "r²SCAN+rVV10": [0.69, 0.69, 7.3, 8.5, 9.3], "optB88-vdW": [0.44, 0.44, 9.9, 10.6, 11.1], "RPBE": [0.28, 0.28, 11.6, 12.0, 12.3], "log10_prefactor": 14.5}, {"step": "Ru* → Ru(s)", "reaction_energy_eV": {"rev-vdW-DF2": -1.34, "r²SCAN+rVV10": -1.37, "optB88-vdW": -1.26, "RPBE": -1.24}}]}, {"dose": "chd", "sum": "4 chd(g) + 2 CCHCHC(C)CHC* → 19/3 C6H6(g)", "steps": [{"step": "chd(g) → chd*", "times": "4", "rev-vdW-DF2": [-2.48, 0.0, 5.0, 4.9, 4.9], "r²SCAN+rVV10": [-2.89, 0.0, 5.0, 4.9, 4.9], "optB88-vdW": [-2.29, 0.0, 5.0, 4.9, 4.9], "RPBE": [-0.72, 0.0, 5.0, 4.9, 4.9]}, {"step": "chd* → cyclo[CH2CHCHCHCHCH]* + H*", "times": "4", "rev-vdW-DF2": [-0.78, 0.02, 13.0, 13.1, 13.1], "r²SCAN+rVV10": [-0.83, 0.02, 13.0, 13.1, 13.1], "optB88-vdW": [-0.72, 0.09, 13.0, 13.1, 13.1], "RPBE": [-0.64, 0.1, 12.9, 12.9, 13.0], "bonds_at_the_saddle": "C–H 1.39 Å", "log10_prefactor": 13.2}, {"step": "cyclo[CH2CHCHCHCHCH]* → C6H6* + H*", "times": "4", "rev-vdW-DF2": [-0.62, 0.47, 9.4, 10.1, 10.6], "r²SCAN+rVV10": [-0.7, 0.51, 9.0, 9.8, 10.3], "optB88-vdW": [-0.53, 0.53, 8.7, 9.5, 10.1], "RPBE": [-0.48, 0.55, 8.5, 9.4, 10.0], "bonds_at_the_saddle": "C–H 1.60 Å", "log10_prefactor": 14.2}, {"step": "CCHCHC(C)CHC* → CCHCHCCHC* + C*", "times": "2/3", "rev-vdW-DF2": [-0.17, 0.99, 3.0, 4.8, 6.1], "r²SCAN+rVV10": [-0.28, 1.05, 2.4, 4.3, 5.7], "optB88-vdW": [-0.17, 0.9, 4.0, 5.6, 6.8], "RPBE": [-0.19, 0.83, 4.7, 6.3, 7.3], "bonds_at_the_saddle": "C–C 2.16 Å", "log10_prefactor": 13.5}, {"step": "CCHCHC(C)CHC* + H* → CCHCHC(CH)CHC*", "times": "4/3", "rev-vdW-DF2": [0.23, 0.57, 7.3, 8.4, 9.2], "r²SCAN+rVV10": [0.27, 0.66, 6.3, 7.6, 8.6], "optB88-vdW": [0.18, 0.47, 8.4, 9.3, 10.0], "RPBE": [0.19, 0.37, 9.4, 10.2, 10.7], "bonds_at_the_saddle": "C–H 1.61 Å", "log10_prefactor": 13.5}, {"step": "CCHCHC(CH)CHC* → CCHCHCCHC* + CH*", "times": "4/3", "rev-vdW-DF2": [-0.44, 0.61, 7.0, 8.1, 9.0], "r²SCAN+rVV10": [-0.51, 0.71, 5.9, 7.2, 8.2], "optB88-vdW": [-0.47, 0.52, 8.0, 8.9, 9.6], "RPBE": [-0.5, 0.42, 9.0, 9.8, 10.4], "bonds_at_the_saddle": "C–C 1.93 Å", "log10_prefactor": 13.5}, {"step": "2 CH* → C2H2*", "times": "2/3", "rev-vdW-DF2": [0.42, 1.22, -0.2, 2.1, 3.7], "r²SCAN+rVV10": [0.53, 1.34, -1.6, 1.0, 2.7], "optB88-vdW": [0.45, 1.23, -0.4, 2.0, 3.6], "RPBE": [0.38, 1.17, 0.3, 2.5, 4.1], "bonds_at_the_saddle": "C–C 2.09 Å", "log10_prefactor": 12.8}, {"step": "C2H2* → CHC* + H*", "times": "2/3", "rev-vdW-DF2": [-0.07, 0.68, 7.3, 8.3, 9.1], "r²SCAN+rVV10": [-0.15, 0.65, 7.6, 8.6, 9.4], "optB88-vdW": [-0.02, 0.73, 6.7, 7.9, 8.8], "RPBE": [-0.01, 0.74, 6.6, 7.8, 8.7], "bonds_at_the_saddle": "C–H 1.59 Å", "log10_prefactor": 14.3}, {"step": "CHC* + C* → CCHC*", "times": "1/3", "rev-vdW-DF2": [0.33, 1.23, 0.0, 2.3, 3.9], "r²SCAN+rVV10": [0.47, 1.34, -1.1, 1.4, 3.1], "optB88-vdW": [0.3, 1.25, -0.1, 2.2, 3.8], "RPBE": [0.27, 1.23, 0.1, 2.3, 3.9], "bonds_at_the_saddle": "C–C 1.90 Å", "log10_prefactor": 13.1}, {"step": "CCHC* + H* → CHCHC*", "times": "1/3", "rev-vdW-DF2": [-0.09, 0.56, 7.3, 8.3, 9.1], "r²SCAN+rVV10": [-0.06, 0.6, 6.9, 8.0, 8.8], "optB88-vdW": [-0.17, 0.56, 7.3, 8.4, 9.1], "RPBE": [-0.14, 0.56, 7.3, 8.4, 9.1], "bonds_at_the_saddle": "C–H 1.67 Å", "log10_prefactor": 13.3}, {"step": "CHCHC* + C* → CCHCHC*", "times": "1/3", "rev-vdW-DF2": [-0.28, 1.02, 2.0, 3.9, 5.3], "r²SCAN+rVV10": [-0.14, 1.16, 0.5, 2.7, 4.2], "optB88-vdW": [-0.3, 1.04, 1.8, 3.8, 5.1], "RPBE": [-0.34, 1.01, 2.1, 4.0, 5.4], "bonds_at_the_saddle": "C–C 2.00 Å", "log10_prefactor": 12.9}, {"step": "CCHCHC* + CHC* → CCHCHCCHC*", "times": "1/3", "rev-vdW-DF2": [0.03, 1.13, 0.9, 3.0, 4.5], "r²SCAN+rVV10": [0.11, 1.23, -0.1, 2.2, 3.8], "optB88-vdW": [-0.01, 1.15, 0.8, 2.9, 4.4], "RPBE": [0.05, 1.18, 0.4, 2.6, 4.2], "bonds_at_the_saddle": "C–C 1.89 Å", "log10_prefactor": 13.0}, {"step": "CCHCHCCHC* + H* → CCHCHCHCHC*", "times": "7/3", "rev-vdW-DF2": [0.29, 0.82, 4.1, 5.7, 6.9], "r²SCAN+rVV10": [0.29, 0.79, 4.4, 6.0, 7.1], "optB88-vdW": [0.17, 0.79, 4.5, 6.0, 7.1], "RPBE": [0.18, 0.82, 4.1, 5.7, 6.8], "bonds_at_the_saddle": "C–H 1.56 Å", "log10_prefactor": 12.9}, {"step": "CCHCHCHCHC* → cyclo[CCCHCHCHCH]*", "times": "7/3", "rev-vdW-DF2": [0.94, 1.73, -3.9, -0.6, 1.6], "r²SCAN+rVV10": [1.18, 1.98, -6.6, -2.9, -0.3], "optB88-vdW": [0.72, 1.56, -2.0, 0.9, 2.9], "RPBE": [0.4, 1.22, 1.5, 3.8, 5.4], "bonds_at_the_saddle": "C–C 2.00 Å", "log10_prefactor": 14.6}, {"step": "cyclo[CCCHCHCHCH]* + H* → cyclo[CCHCHCHCHCH]*", "times": "7/3", "rev-vdW-DF2": [-0.42, 0.66, 5.9, 7.2, 8.1], "r²SCAN+rVV10": [-0.5, 0.68, 5.7, 7.0, 7.9], "optB88-vdW": [-0.29, 0.67, 5.9, 7.1, 8.0], "RPBE": [0.09, 0.7, 5.5, 6.9, 7.8], "bonds_at_the_saddle": "C–H 1.49 Å", "log10_prefactor": 13.0}, {"step": "cyclo[CCHCHCHCHCH]* + H* → C6H6*", "times": "7/3", "rev-vdW-DF2": [-0.28, 0.55, 7.4, 8.4, 9.2], "r²SCAN+rVV10": [-0.26, 0.6, 6.9, 8.0, 8.8], "optB88-vdW": [-0.35, 0.55, 7.4, 8.5, 9.2], "RPBE": [-0.34, 0.55, 7.4, 8.4, 9.2], "bonds_at_the_saddle": "C–H 1.66 Å", "log10_prefactor": 13.3}, {"step": "C6H6* → C6H6(g)", "times": "19/3", "rev-vdW-DF2": [2.45, 2.45, -9.6, -5.1, -1.9], "r²SCAN+rVV10": [2.83, 2.83, -13.7, -8.5, -4.8], "optB88-vdW": [2.2, 2.2, -7.0, -2.9, -0.1], "RPBE": [0.64, 0.64, 9.6, 10.8, 11.6], "log10_prefactor": 16.4}]}]}, "competing_reactions": {"fastest_steps_of_each_reactant_and_ligand": {"Ru(EtCp)2*": [{"step": "Ru(EtCp)2* → Ru(cyclo[C(CHCH3)CHCHCHCH])(EtCp)* + H*", "values": "as above"}, {"step": "Ru(EtCp)2* → Ru(EtCp)2(g)", "rev-vdW-DF2": [1.45, 1.45, 2.1, 4.8, 6.7], "r²SCAN+rVV10": [1.83, 1.83, -1.9, 1.5, 3.8], "optB88-vdW": [1.45, 1.45, 2.1, 4.8, 6.6], "RPBE": [-0.58, 0.0, 13.0, 13.1, 13.1], "log10_prefactor": 17.6}, {"step": "Ru(EtCp)2* → Ru(EtCp)* + (EtCp)*", "rev-vdW-DF2": [-2.26, 1.25, 0.6, 2.7, 4.2], "r²SCAN+rVV10": [-2.43, 1.25, 0.6, 2.8, 4.3], "optB88-vdW": [-2.22, 1.31, 0.0, 2.2, 3.8], "RPBE": [-1.53, 1.61, -3.2, -0.4, 1.6], "bonds_at_the_saddle": "Ru–C 2.23 Å", "log10_prefactor": 13.7}], "chd*": [{"step": "chd* → cyclo[CH2CHCHCHCHCH]* + H*", "values": "as above"}, {"step": "chd* → chd(g)", "rev-vdW-DF2": [2.48, 2.48, -8.4, -3.8, -0.6], "r²SCAN+rVV10": [2.89, 2.89, -12.8, -7.4, -3.7], "optB88-vdW": [2.29, 2.29, -6.4, -2.1, 0.8], "RPBE": [0.72, 0.72, 10.3, 11.7, 12.6], "log10_prefactor": 18.0}], "(EtCp)*": [{"step": "(EtCp)* → cyclo[C(CHCH3)CHCHCHCH]* + H*", "rev-vdW-DF2": [-0.63, 0.17, 12.1, 12.3, 12.4], "r²SCAN+rVV10": [-0.68, 0.17, 12.1, 12.2, 12.4], "optB88-vdW": [-0.57, 0.24, 11.4, 11.7, 11.9], "RPBE": [-0.48, 0.24, 11.3, 11.6, 11.8], "bonds_at_the_saddle": "C–H 1.46 Å", "log10_prefactor": 13.7}]}, "the_precursor_alone": {"about": "One dose and purge of the precursor on the clean face at 400 °C, in rev-vdW-DF2's simulation.", "gases_given_off_less_taken_up_per_nm2": {"H2(g)": 7.3, "Ru(EtCp)2(g)": -1.3}, "left_on_each_nm2": {"CCHCHC*": 2.7, "CCHCHC(C)CHC*": 0.63, "CCHC*": 0.59, "CCHCHCCHC*": 0.1}, "one_of_its_routes": "Ru(EtCp)2(g) → Ru(s) + 2 CCHCHC(C)CHC* + 6 H2(g)", "steps": [{"step": "Ru(EtCp)2(g) → Ru(EtCp)2*", "values": "as above"}, {"step": "Ru(EtCp)2* → Ru(cyclo[C(CHCH3)CHCHCHCH])(EtCp)* + H*", "values": "as above"}, {"step": "Ru(cyclo[C(CHCH3)CHCHCHCH])(EtCp)* → Ru(EtCp)* + cyclo[C(CHCH3)CHCHCHCH]*", "values": "as above"}, {"step": "Ru(EtCp)* → Ru(cyclo[C(CHCH3)CHCHCHCH])* + H*", "values": "as above"}, {"step": "Ru(cyclo[C(CHCH3)CHCHCHCH])* → Ru* + cyclo[C(CHCH3)CHCHCHCH]*", "values": "as above"}, {"step": "cyclo[C(CHCH3)CHCHCHCH]* → cyclo[C(CHCH2)CHCHCHCH]* + H*", "times": "2", "values": "as above"}, {"step": "cyclo[C(CHCH2)CHCHCHCH]* → cyclo[C(CHCH)CHCHCHCH]* + H*", "times": "2", "values": "as above"}, {"step": "cyclo[C(CHCH)CHCHCHCH]* → cyclo[C(CHC)CHCHCHCH]* + H*", "times": "2", "values": "as above"}, {"step": "cyclo[C(CHC)CHCHCHCH]* → CHCHCHC(CH)CHC*", "times": "2", "values": "as above"}, {"step": "CHCHCHC(CH)CHC* → CCHCHC(CH)CHC* + H*", "times": "2", "values": "as above"}, {"step": "CCHCHC(CH)CHC* → CCHCHC(C)CHC* + H*", "times": "2", "values": "as above"}, {"step": "2 H* → H2*, with no saddle by assumption", "times": "6", "values": "as above"}, {"step": "H2* → H2(g)", "times": "6", "values": "as above"}, {"step": "Ru* → Ru(s)", "values": "as above"}]}, "by_thermodynamics": {"about": "Each reactant's most favourable overall reaction by itself or with the film, whatever its rate, among the calculated solids and this network's gases, by rev-vdW-DF2's free energy at 300 °C.", "Ru(EtCp)2": {"reaction": "Ru(EtCp)2(g) → Ru(s) + 19/2 C(s) + 9/2 CH4(g)", "electronic energy, and free energy at 200, 300 and 400 °C with each gas at 1 bar, in eV": {"rev-vdW-DF2": [-4.77, -7.06, -7.48, -7.89], "r²SCAN+rVV10": [-4.83, -7.13, -7.55, -7.95], "optB88-vdW": [-4.96, -7.26, -7.68, -8.08], "RPBE": [-3.83, -6.12, -6.54, -6.95]}, "agreement": "The functionals agree on the sign at 300 °C, where they differ by up to 1.14 eV, or 16% of its mean size."}, "chd": {"reaction": "chd(g) → 4 C(s) + 2 CH4(g)", "electronic energy, and free energy at 200, 300 and 400 °C with each gas at 1 bar, in eV": {"rev-vdW-DF2": [-2.61, -3.19, -3.29, -3.38], "r²SCAN+rVV10": [-2.76, -3.33, -3.44, -3.53], "optB88-vdW": [-2.65, -3.22, -3.32, -3.42], "RPBE": [-2.14, -2.71, -2.81, -2.91]}, "agreement": "The functionals agree on the sign at 300 °C, where they differ by up to 0.63 eV, or 20% of its mean size."}}, "decomposition_in_the_gas": {"method": "Single points in Gaussian bases in our DFT code, on PBE0-D3(BJ) structures, for the single steps that a search with the learned potential OrbMol-v2 found likeliest. Saddles have transition-state theory's rates, and bonds that break without one a ceiling, from rejoining at every collision. The rates are for 10 Pa of the vapour in 100 Pa of N2, and are forward ones alone, so less is lost where the products rejoin. Surfaces, chains and routes of several steps aren't counted, and can be far faster. Against 5 measured rates of silanes' and aluminium alkyls' eliminations at high pressure, the rates were off by a mean factor of 18.1 in ωB97M-V, 19.8 in PBE0-D3(BJ) and 86.0 in r²SCAN-D4. As free-energy barriers, in ωB97M-V, 8 differences between them of over 0.2 eV (0.68 on average) were 29% off, and 100% had the right sign. So ωB97M-V missed our pass mark (tenfold, with differences under 50% off and 85% right in sign). No transition metal's rate was checked, nor the slowing at low pressure. These rates aren't in the simulation.", "Ru(EtCp)2": {"fastest_at_400_°C": "Ru(EtCp)2 → Ru(cyclo[C(CH2)CHCHCHCH])(EtCp) + CH3", "log10 of a ceiling on the calculated channels' forward rate per second at 200, 300 and 400 °C": {"ωB97M-V": [-18.3, -11.7, -7.0], "PBE0-D3(BJ)": [-16.8, -10.4, -5.9], "r²SCAN-D4": [-13.3, -7.5, -3.5], "ωB97M(2)": [-18.6, -11.9, -7.2], "CCSD(T)": [-17.8, -11.2, -6.6]}}, "chd": {"fastest_at_400_°C": "chd → cyclo[CH2CHCHCHCHCH] + H", "doubts": ["A molecule with a ring or a multiple bond often falls apart fastest by a shift of hydrogen, a retro-ene step or its ring's opening, which the total lacks."], "log10 of a ceiling on the calculated channels' forward rate per second at 200, 300 and 400 °C": {"ωB97M-V": [-17.9, -11.9, -7.6], "PBE0-D3(BJ)": [-15.8, -10.2, -6.2], "r²SCAN-D4": [-14.8, -9.3, -5.4], "ωB97M(2)": [-18.4, -12.3, -7.9], "CCSD(T)": [-18.5, -12.3, -8.0]}}}}, "simulated_growth": {"about": "Simulated every 25 °C. Growth is the metal's atoms a nm² in the last cycle, and counts from 0.15. It's unlimited, as in chemical vapour deposition, if it's over 30 or if a dose of the precursor by itself still deposits over a quarter as much after 200 to 1,900 s of it, on the shared steps, which lack any traps or routes that this cycle's add. That deposit may then still be changing, by tenfold or more. What one reactant deposits otherwise is named at about that share, and etching is a net loss of the metal. Such rates assume an endless supply of gas. Self-limited growth needn't be saturated, since the cycle may clear the residues that stop a reactant by itself. A window is where growth is self-limited, the metal's share of the deposit is within 9 at.% of the film's, the precursor doesn't go on depositing with its residues, and no foreign solid is named. One is named only if it's favoured at the end of every dose (in unlimited growth, of the precursor's), among the elements and the incomplete set of compounds, nearly all binary, that were calculated. The face also has to hold over one atom a nm² of each of its foreign elements, even if only in whole ligands, so a solid may be favoured within a window too. Of several, the one that gains most for each of its atoms is named, though another may be more stable. All four functionals put every checked deposition from a halide, a carbonyl or RuO4 too far uphill, by about half of its enthalpy's mean size, so a lack of growth, or etching, may be false even where they agree.", "doubt": "The precursor's carbon has no sink in the model's main runs, so any that stays shuts the face, and limits the growth by assumption. A lack of deposition by the precursor alone, or a window's upper end, is therefore no sign that it's stable. In the other limit, if its carbon can also become graphite with no barrier, which may be too easy, the precursor alone first goes on depositing at 250 °C in rev-vdW-DF2. Only bare C atoms and chains become graphite, so any other fragments can jam the face, and delay that by over 100 K.", "rev-vdW-DF2": {"outcomes": {"50 to 650 °C": "no growth of Ru, with solid C favoured"}, "°C": [100, 150, 200, 250, 300, 350, 400], "Ru in a cycle": [0, 0, 0, 0, 0, 0, 0], "Ru from the precursor alone, with no sink for its carbon": [0, 0, 0, 0, 0, 0, 0], "Ru from the precursor alone, if its residues can form solids, and its carbon graphite, with no barrier": [0, 0, 0, 1.8, 3.1, 43, 700], "C left in broken ligands by its first dose": [18, 18, 18, 18, 18, 18, 18], "at_400_°C_where_the_cycles_give_no_growth": {"left_on_each_nm2": {"CCHCHC*": 2.2, "CCHCHC(C)CHC*": 1.2, "CCHC*": 0.38, "CCHCHCCHC*": 0.093}, "most_limiting_step": "C2H2* → C2H2(g), in the dose and purge of chd. Its barrier on the bare face is 3.22 eV. Made ten times faster both ways, it raises the growth a few cycles later from 8.8e-05 to 0.00064, the most of 10 tried that pile up no residue. Over the last 20 of 200 more cycles the mean growth is 0.0016 with that haste, and 8.2e-05 without."}}, "r²SCAN+rVV10": {"outcomes": {"50 to 650 °C": "no growth of Ru, with solid C favoured"}, "°C": [100, 150, 200, 250, 300, 350, 400], "Ru in a cycle": [0, 0, 0, 0, 0, 0, 0], "Ru from the precursor alone, with no sink for its carbon": [0, 0, 0, 0, 0, 0, 0], "Ru from the precursor alone, if its residues can form solids, and its carbon graphite, with no barrier": [0, 0, 0, 1.6, 1.9, 4.8, 87], "C left in broken ligands by its first dose": [20, 19, 19, 19, 18, 18, 18], "at_400_°C_where_the_cycles_give_no_growth": {"left_on_each_nm2": {"CCHCHC*": 3.1, "CCHCHC(C)CHC*": 0.53, "CCHC*": 0.34, "CCHCHCCHC*": 0.11}, "most_limiting_step": "chd* → cyclo[CH2CHCHCHCHCH]* + H*, in the dose and purge of chd. Its barrier on the bare face is 0.02 eV. Made ten times faster both ways, it raises the growth a few cycles later from 0.00032 to 0.0032, the most of 14 tried that pile up no residue. Over the last 20 of 200 more cycles the mean growth is 0.0034 with that haste, and 0.00032 without."}}, "optB88-vdW": {"outcomes": {"50 to 650 °C": "no growth of Ru, with solid C favoured"}, "°C": [100, 150, 200, 250, 300, 350, 400], "Ru in a cycle": [0, 0, 0, 0, 0, 0, 0], "Ru from the precursor alone, with no sink for its carbon": [0, 0, 0, 0, 0, 0, 0], "Ru from the precursor alone, if its residues can form solids, and its carbon graphite, with no barrier": [0, 0, 0, 1.9, 3.5, 43, 640], "C left in broken ligands by its first dose": [18, 18, 18, 18, 17, 17, 15], "at_400_°C_where_the_cycles_give_no_growth": {"left_on_each_nm2": {"CCHCHC*": 2.1, "CCHCHC(C)CHC*": 1.3, "CCHC*": 0.28, "CCHCHCCHC*": 0.075}, "most_limiting_step": "C2H2* → C2H2(g), in the dose and purge of chd. Its barrier on the bare face is 3.00 eV. Made ten times faster both ways, it raises the growth a few cycles later from 0.00054 to 0.005, the most of 13 tried that pile up no residue. Over the last 20 of 200 more cycles the mean growth is 0.0053 with that haste, and 0.00054 without."}}, "RPBE": {"outcomes": {"50 to 75 °C": "no growth of Ru", "100 to 650 °C": "no growth of Ru, with solid C favoured"}, "°C": [100, 150, 200, 250, 300, 350, 400], "Ru in a cycle": [0, 0, 0, 0, 0, 0, 0], "Ru from the precursor alone, with no sink for its carbon": [0, 0, 0, 0, 0, 0, 0], "Ru from the precursor alone, if its residues can form solids, and its carbon graphite, with no barrier": [0, 0, 0, 0, 0, 0, 0], "C left in broken ligands by its first dose": [0, 0, 0, 0, 0, 0, 0], "at_400_°C_where_the_cycles_give_no_growth": {"left_on_each_nm2": {"C*": 3.2, "CCHC*": 0.41, "CCHCHC*": 0.3, "C2*": 0.23}}}, "rev-vdW-DF2, if every adsorbate crowds every other": {"50 to 650 °C": "no growth of Ru, with solid C favoured"}}, "one_simulated_cycle": {"about": "Cycle 100 of rev-vdW-DF2's simulation at 400 °C, on each nm². Only the largest amounts are given.", "doses": [{"dose": "Ru(EtCp)2", "gases_given_off_less_taken_up": {"H2(g)": 0.035}, "left_after_its_purge": {"CCHCHC*": 2.1, "CCHCHC(C)CHC*": 1.2, "CCHC*": 0.47, "CCHCHCCHC*": 0.087}}, {"dose": "chd", "gases_given_off_less_taken_up": {"chd(g)": -3500, "C6H6(g)": 3500, "H2(g)": 3500}, "left_after_its_purge": {"CCHCHC*": 2.2, "CCHCHC(C)CHC*": 1.2, "CCHC*": 0.38, "CCHCHCCHC*": 0.093}}]}, "simulated_window_up_to_400_°C": {"rev-vdW-DF2": "none", "r²SCAN+rVV10": "none", "optB88-vdW": "none", "RPBE": "none", "agreement": "No functional has one.", "rev-vdW-DF2, if every adsorbate crowds every other": "none"}}